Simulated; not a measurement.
{"formula": "LaCu4Zn2", "space_group": "I4/mmm", "property": "Bader charges", "method": {"name": "r²SCAN, with Bader's analysis of the density", "program": "our DFT code", "known_error": "In our tests on over 100 crystals, our DFT code's and VASP's mean charges of an element differed by 0.01 e in the median, and by about 0.3 e at most, in perchlorates, where our DFT code's match a calculation with all the electrons."}, "notes": ["A Bader charge is not an oxidation state: in a salt it's usually smaller, and in an alloy it also counts how the atoms share the space.", "Our own script averages the atoms' charges, and gives any maximum of the density on a bond between two like atoms of a non-metal or metalloid to those atoms.", "Electrons between the atoms, as in an electride, count as an atom's unless the density has a maximum there."], "structure": {"cell": {"a": 6.484, "c": 5.101}, "sites": [["La", "2a", 0, 0, 0], ["Cu", "8h", 0.3111, 0.3111, 0], ["Zn", "4d", 0, 0.5, 0.25]], "relaxed_in": "r²SCAN", "starting_structure": "a calculated one from the Alexandria database"}, "values": {"mean_charges_e": {"La": 1.39, "Cu": -0.37, "Zn": 0.05}, "mean_basin_volumes_Å3": {"La": 19.9, "Cu": 14.8, "Zn": 14.1}}, "ground_state": {"method": "r²SCAN", "program": "our DFT code", "energy_above_hull_meV_per_atom": 24, "magnetic_order": "none"}, "run_times": {"this_property": ["Our DFT code, r²SCAN single point with Bader charges (7 atoms, 864 k-points): 20 s on 4 vCPUs (AMD EPYC)."]}}